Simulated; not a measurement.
{"formula": "BaAg2S2", "space_group": "P-3m1", "property": "point defect", "of": {"defect": "S vacancy"}, "method": {"name": "DD-RSH-CAM supercell at one k-point, with the atoms held where r²SCAN left them after a search in PBEsol, and corrected for its size", "program": "VASP 6.6.1, with our DFT code for the band gap and the permittivities, and pydefect 0.10.1 for the correction", "known_error": "Seven anion vacancies' levels were 0.2 eV from measured ones on average."}, "notes": ["Charges from +2 to 0 were calculated, in a supercell of 50 atoms whose images lie 10.5 Å apart. There, at one mean-value k-point, away from Γ, VASP relaxed six defect structures with PBEsol, and then, with r²SCAN, the best at each charge that the defect held. A relaxation stops, often at its first step in the second functional, once it is predicted to gain under 4 meV more in the first or 8 meV in the second, and that gain is counted. One that runs out of steps may have up to 50 meV left. The size correction (after Kumagai and Oba) uses a static permittivity of 13.4 to 15.9 by axis.", "Only the nearest neighbours are listed, so longer bonds may be left out.", "The remaining notes are on the crystal's structure and ground state.", "A real form can lie above another if it is made at high pressure or temperature. DFT can also misrank two forms, as r²SCAN puts rutile above anatase, and hcp Co above bcc.", "r²SCAN puts Cu's and Ag's filled d levels too high, so such a compound's gap is typically 0.6 to 1.1 eV too narrow, and can close."], "caution": "Some of these results are doubtful; see the notes after them.", "structure": {"cell": {"a": 4.385, "c": 7.241}, "sites": [["Ag", "2d", "1/3", "2/3", 0.3764], ["Ba", "1a", 0, 0, 0], ["S", "2d", "1/3", "2/3", 0.7441]], "relaxed_in": "r²SCAN", "starting_structure": "a measured one from the Crystallography Open Database"}, "values": {"host_band_gap_eV": 2.41, "stable_charges": [2, 0], "further_charges_may_be_stable": true, "transition_levels": [{"charges": "+2/0", "above_valence_band_eV": 1.4, "below_conduction_band_eV": 1.01}]}, "ground_state": {"method": "r²SCAN", "program": "our DFT code", "energy_above_hull_meV_per_atom": 26, "magnetic_order": "none"}, "notes_on_the_results": {"notes": ["VASP then ran DD-RSH-CAM on three of the defect's structures and on the perfect cell, with the atoms held. Those are the states that were stable in r²SCAN or might become so, and the hybrid hasn't tested any other charge. The valence-band top is the perfect cell's highest level, moved by r²SCAN's step from its k-point to the true top, and the gap of 2.4 eV is DD-RSH-CAM's by our DFT code. DD-RSH-CAM's share of exact exchange falls from 100% at short range to 16% at long range, which is the inverse of the crystal's electronic permittivity, and is half way between at 0.4 Å.", "As the Fermi level rises through the gap, the defect's charge goes from +2 to 0. (+2/0) lies 1.40 eV above the valence-band top and 1.01 eV below the conduction-band bottom. It takes more than one electron at once (negative U), and there the charge +1 lies 0.40 eV higher. No negative state was found to be stable in the gap.", "Counting from the valence-band top, the study from r²SCAN's energies, in HSE06's gap of 2.0 eV, has (+2/0) at 0.99 eV. That puts (+2/0) 0.98 eV below HSE06's conduction-band bottom.", "At a charge of +2, its 4 nearest Ag (at first 2.67 Å away) move by 0.2 to 0.8 Å outwards, and its 3 nearest Ba (at first 3.14 Å away) move about 0.1 Å outwards. At a charge of 0, one Ag atom nearby moves 1.0 Å towards the site, and then has 1 S at 2.48 Å and 3 Ag at 2.68 to 2.91 Å, while 3 other Ag atoms move 0.7 to 0.9 Å.", "No run was made at a negative charge, since the search stops where PBEsol shows no level of the defect's own for more electrons, so such a state isn't ruled out.", "The remaining notes are on the crystal's structure and ground state.", "The crystal lies 26 meV per atom above another structure of this formula, one from our own calculations in space group R-3."]}, "run_times": {"this_property": ["Our DFT code, r²SCAN DFPT permittivity and Born charges with their ground state (5 atoms, 240 k-points, further k-points of its own for the field's response): 22 s on 16 vCPUs (AMD EPYC).", "Our DFT code, RPA@r²SCAN dielectric matrix at one q-point with its ground state (5 atoms, 9 k-points, 1,082 empty bands, 150 eV screening cutoff): 19 s on 16 vCPUs (Intel Xeon).", "Our DFT code, DD-RSH-CAM single point (5 atoms, 144 k-points): 12 s on 16 vCPUs (AMD EPYC).", "Our DFT code, r²SCAN single point (5 atoms, 108 k-points): 7 s on 4 vCPUs (Intel Xeon).", "Our DFT code, HSE06 single point (5 atoms, 144 k-points): 25 s on 16 vCPUs (Intel Xeon).", "Our DFT code, r²SCAN single point with band energies (5 atoms, 196 k-points, bands at 4 k-points): 9 s on 4 vCPUs (Intel Xeon).", "Our DFT code, r²SCAN DFPT Γ-point phonons, permittivity and Born charges with their ground state (5 atoms, 240 k-points, further k-points of its own for the field's response): 23 s on 16 vCPUs (AMD EPYC).", "pydefect, finite-size charge corrections, 8 runs: 2 to 4 s each on 4 vCPUs, summing to 27 s.", "Its runs, timed or not, include those on the perfect crystal, and the semilocal search for the defect's structures."]}}